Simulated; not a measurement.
{"formula": "C18H8CuF4N2O4", "space_group": "P-1", "property": "orbital make-up of the electronic states", "method": {"name": "r²SCAN+rVV10, with Löwdin's projections of the states", "program": "our DFT code", "known_error": "In our tests on 61 crystals, our DFT code and VASP agreed within 0.05 eV on a centre and 1 point on a share nine times in ten, but another choice of orbitals often changes a share by 10 to 60% of itself, and typically moves a centre by 0.1 eV, or by 0.3 for an early metal's d and 0.7 for a metal's p."}, "notes": ["Our DFT code projects the states on free atoms' orbitals, made orthogonal by Löwdin's method, and our own script averages over energy, so counts and shares are approximate.", "A shell's centre is the mean energy of the middle 80% of its filled states, over all its element's atoms, and its marks are the means around their 10% and 90% points. Its count includes its share of the bonds, so a formally empty shell has one too.", "Energies are from the valence-band top, and states are counted down to −12 eV. A shell may have gaps between its marks, so its centre is a mean and needn't be a level. Weight in a distant band can pull a mark far out, and the centre too.", "The shares of the highest filled and the lowest empty state are means over any states that are degenerate with them. Those within 0.3 eV can differ, since a flatter band nearby can outweigh that state.", "The rest of the states lies in shells that aren't named, such as most elements' outer s, or in no orbital, as between the atoms. Most metals' empty p shells aren't projected on, so their neighbours' counts and shares take in part of that weight.", "The remaining notes are on the crystal's structure and ground state.", "Without a U, the gap in r²SCAN+rVV10 of a compound with moments on an open d shell can be several times too narrow.", "r²SCAN+rVV10 can choose the wrong magnetic order, or give one to a crystal that really has none."], "caution": "Some of these results are doubtful; see the notes after them.", "structure": {"cell": {"a": 8.202, "b": 9.501, "c": 10.8, "alpha": 75.43, "beta": 68.75, "gamma": 75.1}, "sites": [["N", "2i", 0.0729, 0.2607, 0.0313], ["N", "2i", 0.1062, 0.3279, 0.7762], ["H", "2i", 0.0363, 0.8638, 0.7846], ["H", "2i", 0.035, 0.2959, 0.6231], ["H", "2i", 0.0969, 0.242, 0.3371], ["H", "2i", 0.2039, 0.4828, 0.4483], ["H", "2i", 0.2999, 0.424, 0.204], ["H", "2i", 0.3503, 0.4981, 0.9595], ["H", "2i", 0.3619, 0.5629, 0.7587], ["H", "2i", 0.3676, 0.6181, 0.5195], ["Cu", "2i", 0.0291, 0.8114, 0.0756], ["C", "2i", 0.0471, 0.2185, 0.1633], ["C", "2i", 0.1249, 0.2761, 0.2295], ["C", "2i", 0.1093, 0.3577, 0.6478], ["C", "2i", 0.179, 0.3606, 0.9593], ["C", "2i", 0.1957, 0.4, 0.8156], ["C", "2i", 0.2363, 0.3767, 0.1564], ["C", "2i", 0.2025, 0.4611, 0.5521], ["C", "2i", 0.2649, 0.4192, 0.0186], ["C", "2i", 0.2649, 0.7848, 0.2273], ["C", "2i", 0.2534, 0.9188, 0.4057], ["C", "2i", 0.2924, 0.5052, 0.725], ["C", "2i", 0.2945, 0.5361, 0.5921], ["C", "2i", 0.3152, 0.8681, 0.8628], ["C", "2i", 0.3054, 0.0209, 0.4485], ["C", "2i", 0.3405, 0.8787, 0.2805], ["C", "2i", 0.4568, 0.9514, 0.7644], ["C", "2i", 0.4456, 0.0885, 0.361], ["C", "2i", 0.4882, 0.9416, 0.2006], ["O", "2i", 0.1376, 0.864, 0.185], ["O", "2i", 0.1661, 0.9451, 0.9213], ["O", "2i", 0.3251, 0.6521, 0.2305], ["O", "2i", 0.3513, 0.7319, 0.883], ["F", "2i", 0.1119, 0.8594, 0.4893], ["F", "2i", 0.2191, 0.0544, 0.5718], ["F", "2i", 0.4246, 0.0978, 0.9203], ["F", "2i", 0.5131, 0.8065, 0.5989]], "relaxed_in": "r²SCAN+rVV10", "starting_structure": "a measured one from the Crystallography Open Database"}, "values": {"filled_shells": {"N 2p": {"electrons_per_atom": 3.5, "centre_eV": -5.15, "lower_mark_eV": -9.6, "upper_mark_eV": -2.0}, "H 1s": {"electrons_per_atom": 0.7, "centre_eV": -6.32, "lower_mark_eV": -10.2, "upper_mark_eV": -3.7}, "Cu 3d": {"electrons_per_atom": 9.3, "centre_eV": -2.12, "lower_mark_eV": -4.4, "upper_mark_eV": -0.8}, "C 2p": {"electrons_per_atom": 2.5, "centre_eV": -5.67, "lower_mark_eV": -10.1, "upper_mark_eV": -1.7}, "O 2p": {"electrons_per_atom": 4.7, "centre_eV": -3.57, "lower_mark_eV": -7.4, "upper_mark_eV": -0.9}, "F 2p": {"electrons_per_atom": 5.2, "centre_eV": -6.74, "lower_mark_eV": -9.8, "upper_mark_eV": -4.0}}, "shares_within_0.3_eV_of_the_valence_band_top_percent": {"Cu 3d": 34, "O 2p": 32, "N 2p": 15, "C 2p": 9, "H 1s": 1, "F 2p": 1, "the rest": 7}, "shares_within_0.3_eV_of_the_conduction_band_bottom_percent": {"Cu 3d": 58, "O 2p": 14, "N 2p": 13, "C 2p": 6, "H 1s": 1, "the rest": 8}, "shares_of_the_highest_filled_state_percent": {"O 2p": 31, "Cu 3d": 30, "N 2p": 18, "C 2p": 11, "H 1s": 1, "F 2p": 1, "the rest": 8}, "shares_of_the_lowest_empty_state_percent": {"Cu 3d": 57, "N 2p": 13, "O 2p": 12, "C 2p": 8, "H 1s": 1, "F 2p": 1, "the rest": 9}, "other_spins_edge_below_the_valence_band_top_eV": 0.27, "other_spins_edge_above_the_conduction_band_bottom_eV": 0.5, "top_and_bottom_have_opposite_spins": true}, "ground_state": {"method": "r²SCAN+rVV10", "program": "our DFT code", "energy_above_hull_meV_per_atom": 303, "magnetic_order": "ferromagnetic", "kind_of_order_is_decided_in_this_method": false}, "notes_on_the_results": {"notes": ["What a shell has below the lowest energy that is counted, as in the 2s bands of N, O and F, is left out, so its count can be short. That limit may run through a band here, so the marks and centres of H 1s and C 2p may depend on it.", "The remaining notes are on the crystal's structure and ground state.", "Its volume ends 6% smaller than in the measured structure from which it began. The calculation leaves out thermal and zero-point expansion.", "The magnetic order is undecided, since the lowest states are too close to rank with confidence.", "The gap depends on the order: in r²SCAN+rVV10 and on the same k-points, another state, with opposed spins and no net moment, has a gap that is 0.07 eV wider."]}, "run_times": {"this_property": ["Our DFT code, r²SCAN+rVV10 single point with density of states (74 atoms, 36 k-points, 288-point k-mesh for the density of states, spin-polarised): 5.7 min on 16 vCPUs (AMD EPYC)."]}}